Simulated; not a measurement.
{"material": "amorphous In₅₃Ga₁₈Zn₁₅Sn₁₄ oxide", "nominal_atomic_percent": {"Ga": 7.21, "In": 21.24, "O": 59.92, "Sn": 5.61, "Zn": 6.01}, "how_its_cells_were_made": "The learned potential PET-MAD-S 1.6 cooled 6 melts of about 100 atoms (starting temperature 3100 to 3500 K) at 69 to 76 K/ps, with its pressure corrected to DFT's, to 45% of their starting temperature, and then to 300 K in a few ps. VASP, in r²SCAN+rVV10 without spin, then relaxed each glass's atoms and volume at 0 K. Springs kept the hot anions from pairing. So fast a quench leaves more disorder than a real glass has, and the composition may really crystallise or unmix.", "cell": "Number 6 of 6. One cell's values scatter about the glass's.", "atoms_in_the_cell": {"Ga": 7, "In": 21, "O": 60, "Sn": 6, "Zn": 6}, "structure": {"method": "A learned potential's quench, last relaxed in r²SCAN+rVV10 by our DFT code.", "cubic_cell_side_angstrom": 10.834, "positions_angstrom": {"Ga": [[7.57, 7.27, 4.07], [4.85, 1.68, 5.62], [9.35, 10.46, 3.34], [10.21, 1.56, 7.93], [0.02, 4.79, 7.57], [1.13, 0.39, 2.24], [2.14, 2.16, 6.41]], "In": [[3.05, 4.31, 8.32], [6.22, 0.38, 9.74], [1.59, 10.13, 5.1], [2.01, 1.1, 10.1], [4.29, 0.55, 2.07], [5.05, 3.32, 10.47], [8.26, 6.2, 7.05], [4.61, 8.44, 3.97], [5.42, 6.7, 8.64], [3.84, 6.1, 0.88], [7.26, 9.39, 6.56], [6.31, 8.76, 1.11], [5.55, 4.63, 5.92], [8.95, 4.43, 4.09], [1.73, 8.43, 1.94], [9.69, 10.24, 10.54], [7.35, 2.88, 8.06], [4.2, 10.06, 7.17], [0.83, 3.7, 1.37], [10.73, 7.2, 4.94], [0.53, 6.86, 9.94]], "O": [[2.42, 7.41, 10.76], [3.42, 8.7, 5.61], [3.02, 2.89, 9.91], [2.66, 10.46, 3.08], [6.71, 4.87, 7.76], [7.45, 3.54, 10.37], [10.44, 10.34, 1.65], [2.46, 4.89, 2.0], [9.71, 2.96, 0.84], [0.56, 1.07, 6.6], [6.49, 2.67, 5.97], [6.31, 8.12, 5.07], [0.16, 0.53, 3.89], [0.74, 8.67, 3.77], [6.01, 9.92, 8.21], [9.58, 3.36, 8.35], [5.73, 1.84, 1.05], [3.18, 10.65, 8.93], [7.34, 5.6, 5.07], [4.35, 5.21, 9.69], [1.0, 8.48, 6.51], [1.51, 6.06, 8.1], [8.58, 8.78, 3.15], [1.84, 6.17, 5.1], [1.33, 3.49, 7.49], [3.71, 8.14, 8.25], [1.83, 1.82, 1.35], [0.03, 0.9, 9.53], [3.08, 0.58, 5.97], [9.35, 2.88, 5.32], [9.29, 6.43, 3.5], [5.61, 2.11, 8.86], [8.03, 0.7, 10.66], [9.1, 8.1, 6.2], [10.05, 5.47, 6.05], [8.22, 8.74, 0.33], [10.63, 8.77, 9.37], [5.1, 7.64, 10.62], [9.67, 5.88, 8.74], [4.91, 10.22, 0.25], [2.15, 10.04, 0.5], [4.12, 5.84, 6.99], [7.05, 7.62, 7.86], [0.24, 4.12, 3.36], [0.12, 7.38, 1.14], [5.64, 10.79, 5.7], [4.38, 4.68, 4.18], [5.02, 1.74, 3.72], [5.61, 9.85, 2.79], [3.9, 2.98, 6.68], [8.63, 5.8, 0.62], [8.43, 1.04, 7.65], [7.47, 3.7, 2.64], [8.1, 0.92, 2.75], [0.49, 4.77, 10.45], [8.29, 10.57, 5.04], [6.86, 7.04, 2.31], [5.21, 4.6, 1.33], [2.05, 2.76, 4.64], [3.61, 7.59, 2.42]], "Sn": [[9.08, 7.48, 1.66], [2.6, 7.18, 6.75], [3.49, 9.03, 10.12], [7.85, 2.18, 1.23], [2.35, 4.61, 3.97], [9.33, 4.37, 10.2]], "Zn": [[8.15, 1.51, 5.69], [5.43, 3.5, 2.97], [6.64, 0.23, 3.93], [10.24, 8.66, 7.6], [7.0, 5.26, 1.43], [0.14, 2.36, 4.52]]}}, "density": {"method": "The volume that VASP's r²SCAN+rVV10 gave after the learned potential's quench.", "known_error": "It was 4% from the measured density (root mean square) in 45 oxide glasses and dense films.", "g_per_cm3": 6.48}, "thermal_conductivity": {"method": "Calculated by the harmonic theory of Allen and Feldman, in r²SCAN+rVV10 without spin, by our plane-wave PAW DFT code. That relaxed the cell's atoms again at its volume, to 0.003 eV/Å, and found its force constants by perturbation theory, at 500 eV and Γ. They were interpolated to 4×4×4 wavevectors, with the long-ranged forces of the Born charges. A mode's diffusivity sums its couplings to the others by the heat flux, and we gave that sum's delta function a Gaussian's standard deviation of 1 meV, which is four spacings of the lower half of the modes. The modes have Bose–Einstein statistics, and the structure is frozen at every temperature. Anharmonicity, the long free paths of sound waves, any electrons' heat and a film's interfaces are left out.", "known_error": "It usually reads low, and it failed its check on films. For about 55 bulk oxide glasses at room temperature, it gave a median 0.8 of the measured value, and 0.65 to 1.1 for eight in ten. About a quarter of those were measured as diffusivities, which we multiplied by our own heat capacities. For 19 oxide and nitride films the median was 0.8 too, but that range was 0.5 to 1.6, and it predicted the changes between one laboratory's films no better than assuming none. In–Zn and In–Ga–Zn oxides read 0.45 to 0.75, and no oxide of Hf or Zr could be checked. Other temperatures are nearly unchecked, and the cold values can be much lower still, as Si₃N₄'s was at 100 K.", "at_300_k_w_per_m_k": 0.836, "along_x_y_and_z_at_300_k_w_per_m_k": [0.861, 0.847, 0.799], "by_temperature_w_per_m_k": {"100 K": 0.461, "150 K": 0.61, "200 K": 0.714, "250 K": 0.786, "300 K": 0.836, "400 K": 0.896, "500 K": 0.928, "600 K": 0.947}}, "dielectric_response": {"method": "Perturbation theory in r²SCAN+rVV10 by our DFT code, on a shifted 2×2×2 mesh, with the ions' part from the harmonic modes at Γ. One soft mode can dominate that part in a cell.", "known_error": "These weren't themselves checked against measurements. In 356 oxide cells both constants were a median 2% above those of a method in VASP, whose static constant erred by about 25% against measured oxides. That one was 1.6 to 1.8 times too high for five of nine films with much La or Zr, and only 0.4 to 0.6 of the four highest measured constants, those of Nb₂O₅, SrTa₂O₆, LaLuO₃ and a bismuth borate.", "electronic_dielectric_constant": 4.29, "static_dielectric_constant": 14.5, "mean_born_charges_e": {"Ga": 3.02, "In": 3.3, "O": -2.11, "Sn": 3.99, "Zn": 2.07}}, "run_times": ["r²SCAN+rVV10 relaxation, perturbation theory with a field and Allen–Feldman sums in our DFT code (100 atoms): 756 s on 16 vCPUs (AMD EPYC)."]}